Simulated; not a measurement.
{"formula": "Cs2SeBr4Cl2", "space_group": "I4/mmm", "property": "lattice thermal conductivity", "of": {"temperature_K": 600}, "method": {"name": "the phonons' Boltzmann equation with three-phonon, four-phonon and isotope scattering, and wave-like tunnelling between branches, on forces from r²SCAN+rVV10", "program": "The DFT code, phono3py 4.13 and FourPhonon 1.3, with our own scripts for the force constants", "known_error": "In our tests near 300 K, some in PBEsol, crystals that were too anharmonic for this method or had imaginary modes came out at 0.3 to 4 times the measured value."}, "notes": ["Br and Cl are ordered here on sites with like surroundings, over which a real sample may mix them at random. The conductivity is the ordered model's. Scattering by disorder is left out, so the disordered alloy's may be several times lower, above all where it mixes unlike masses.", "Wavevectors q are in the reciprocal axes of the conventional cell.", "The remaining notes are on the crystal's structure and ground state.", "The gap of a halide in r²SCAN+rVV10 is typically 25 to 35% too narrow, by our tests."], "caution": "Some of these results are doubtful; see the notes after them.", "structure": {"cell": {"a": 7.415, "c": 10.645}, "sites": [["Cs", "4d", 0, 0.5, 0.25], ["Se", "2a", 0, 0, 0], ["Br", "8h", 0.2467, 0.2467, 0], ["Cl", "4e", 0, 0, 0.2281]], "relaxed_in": "r²SCAN+rVV10", "starting_structure": "a calculated one from the Alexandria database"}, "values": {"conductivity_W_per_m_K": null}, "ground_state": {"method": "r²SCAN+rVV10", "program": "dft", "energy_above_hull_meV_per_atom": 4, "magnetic_order": "none"}, "notes_on_the_results": {"notes": ["The conductivity isn't settled, since in displacements as large as thermal motion's at 600 K the cubic forces are 31.2% of the harmonic ones, and we trust force constants of the lattice at rest only up to 30%. The fitted force constants give no imaginary phonon.", "Its phonons' widths are on average 11.3% of their frequencies, where we trust this perturbation theory only up to 8%. Without four-phonon scattering, whose calculated rates are unsure once they are so high, the mean width would be 5.9%. The solution itself came to 0.35 W/(m K), as a mean over directions. That and the figures below may be far off, and count as no values. In our tests, crystals that were too anharmonic mostly came out at 0.4 to 0.9 times their measured conductivities, but CuI at 4 times. The force constants were fitted to the forces in 86 randomly displaced supercells, with Born charges found by perturbation theory with r²SCAN.", "By direction, the solution came to 0.32 W/(m K) in the plane of a and b, and 0.42 along c.", "The heat capacity is 1.26 MJ/(m³ K). In displacements as large as classical thermal motion's, the cubic forces are 31% of the harmonic ones. The strongest bonds set that figure, which says little of a loosely held atom. Over all the modes, most of which carry little heat, the phonons' widths are on average 11.3% of their frequencies, and would be 5.9% without four-phonon scattering. Four-phonon collisions make 32% of the scattering of those that carry the heat.", "Half of the heat is carried by phonons below 32 cm⁻¹, and nine tenths below 237, in a spectrum that reaches 289 and whose widest gap runs from 166 to 199. Half is carried by free paths of over 2.8 nm, in modes that hold 2.5% of the heat capacity. Half is carried by phonons that are faster than 1.5 km/s, and half by those that live longer than 1.9 ps. These medians follow whichever modes still carry the heat, so more scattering can raise them.", "By frequency, in steps of 50 cm⁻¹ from zero, the shares of the heat are 66, 7, 1, 0, 16 and 9%. By branch, counted from the lowest at each wavevector, the first 6 carry 19, 20, 21, 2, 2 and 2%, and the other 21 together 32%.", "These are the 8 modes with the largest shares of the heat on this mesh of 1,134 wavevectors, each with its number of equivalent wavevectors, its frequency, speed and lifetime, and their joint share: branch 3 at q = (1/9, 0, 0), ×4, 13 cm⁻¹, 2.6 km/s, 9.9 ps, 2.7%; branch 3 at q = (0, 0, 1/7), ×2, 11 cm⁻¹, 2.4 km/s, 27 ps, 2.6%; branch 3 at q = (1/9, 0, 1/7), ×8, 18 cm⁻¹, 2.6 km/s, 4.9 ps, 2.2%; branch 2 at q = (1/9, 0, 1/7), ×8, 9 cm⁻¹, 1.3 km/s, 15 ps, 1.8%; branch 3 at q = (1/9, 1/9, 0), ×4, 16 cm⁻¹, 2.3 km/s, 8.4 ps, 1.5%; branch 3 at q = (2/9, 1/9, 1/7), ×16, 30 cm⁻¹, 2.3 km/s, 2.6 ps, 1.3%; branch 3 at q = (1/9, 1/9, 1/7), ×8, 21 cm⁻¹, 2.4 km/s, 3.9 ps, 1.3%; branch 1 at q = (1/9, 0, 1/7), ×8, 9 cm⁻¹, 1.5 km/s, 8.1 ps, 1.1%. The modes nearest Γ also stand for the longer waves that the mesh misses, so their shares, and those of the lowest frequencies, depend on the mesh. The four-phonon rates are sampled at random, so the lifetime and share of a mode that is scattered mostly that way can be far off.", "It would be 45% higher without four-phonon scattering, 1% higher with one isotope of each element, and the same by relaxation times, which treat every collision as resisting the flow. Tunnelling between modes gives 32% of it, or 0.11 W/(m K), which is left out of the shares of the heat above. Our own correction for the longest sound waves, which phono3py's mesh samples poorly, gives 5% of the conductivity. In grains of 100 nm, whose walls scatter every phonon, it is 0.34 W/(m K), or 97% as much. That includes 0.11 W/(m K) of tunnelling, which was calculated again with the walls' scattering added to the modes' widths. Of the heat in those grains, tunnelling aside, half is carried below 34 cm⁻¹ and nine tenths below 248, and the lowest three branches carry 59%. With tunnelling, the conductivity within such a grain is 0.31 W/(m K) along a, 0.31 along b and 0.40 along c. Tunnelling isn't calculated again for the mean values without four-phonon scattering and with one isotope of each element, but is held at 0.11 W/(m K).", "By the fitted force constants, the lowest optical mode at Γ is 40 cm⁻¹, with 51% of its kinetic energy on Cs and 42% on Br; and the lowest mode of the waves that double the cell, at q = (1/2, 0, 1/2), is 27 cm⁻¹, moving the atoms mostly perpendicular to c, with 47% of its kinetic energy on Br, 28% on Cs, 14% on Se and 11% on Cl. Under 40 cm⁻¹ the fit can be off by tens of cm⁻¹, and can hide a weak instability. A mode can be low because its atoms are heavy, so these shares needn't show which atom is held most loosely.", "At 600 K its phonons are strongly damped. Heat then also shifts their frequencies, which is left out, and can change the value by a third or more.", "A separate calculation of its harmonic spectrum, by frozen waves, found no imaginary mode at its own wavevectors."]}, "run_times": {"this_property": ["Drawing of randomly displaced supercells: 1 s on 4 vCPUs (AMD EPYC).", "r²SCAN+rVV10 single point, 74 runs: from 11 s (27 atoms, 4 k-points) to 33 s (36 atoms, 4 k-points) on 4 vCPUs (Intel Xeon), summing to 28 min.", "r²SCAN+rVV10 single point, 16 runs: from 4 s (27 atoms, 9 k-points) to 42 s (45 atoms, 4 k-points) on 16 vCPUs, summing to 3.2 min.", "r²SCAN DFPT permittivity and Born charges with their ground state (9 atoms, 75 k-points, further k-points of its own for the field's response): 16 s on 16 vCPUs (Intel Xeon).", "phono3py and FourPhonon, phonon Boltzmann transport with three-phonon scattering and randomly sampled four-phonon processes, after a fit of force constants to given forces (9 atoms, 1,134 three-phonon q-points): 3.1 min on 16 vCPUs (AMD EPYC).", "Together these used 3.6 vCPU-hours."]}}